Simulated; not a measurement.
{"formula": "Fe2Pd8Zn", "space_group": "C2/m", "property": "Bader charges", "method": {"name": "r²SCAN, with Bader's analysis of the density", "program": "our DFT code", "known_error": "In our tests on over 100 crystals, our DFT code's and VASP's mean charges of an element differed by 0.01 e in the median, and by about 0.3 e at most, in perchlorates, where our DFT code's match a calculation with all the electrons."}, "notes": ["Sites are numbered by element in the order of the structure's list, and are given only where an element's atoms differ by 0.05 e or more.", "A Bader charge is not an oxidation state: in a salt it's usually smaller, and in an alloy it also counts how the atoms share the space.", "Our own script averages the atoms' charges, and gives any maximum of the density on a bond between two like atoms of a non-metal or metalloid to those atoms.", "Electrons between the atoms, as in an electride, count as an atom's unless the density has a maximum there.", "The remaining notes are on the crystal's structure and ground state.", "r²SCAN puts the magnetic metals Cr, Fe and Co too low in energy beside many of their compounds, so one that has been made can seem unstable, most of all where that element is among its competing phases.", "r²SCAN can give a metal moments that are too large, or that the real one lacks, and can choose the wrong order."], "values": {"mean_charges_e": {"Fe": 0.81, "Pd": -0.27, "Zn": 0.54}, "charges_of_unlike_sites_e": {"Pd1": -0.28, "Pd2": -0.27, "Pd3": -0.31, "Pd4": -0.22}, "mean_basin_volumes_Å3": {"Fe": 10.6, "Pd": 15.8, "Zn": 11.5}}, "structure": {"cell": {"a": 13.698, "b": 3.959, "c": 6.089, "beta": 105.86}, "sites": [["Fe", "4i", 0.2772, 0, 0.3484], ["Pd", "4i", 0.0995, 0, 0.462], ["Pd", "4i", 0.1787, 0, 0.9207], ["Pd", "4i", 0.3528, 0, 0.795], ["Pd", "4i", 0.4568, 0, 0.2663], ["Zn", "2a", 0, 0, 0]], "relaxed_in": "r²SCAN", "starting_structure": "a calculated one from the Alexandria database"}, "ground_state": {"method": "r²SCAN", "program": "our DFT code", "energy_above_hull_meV_per_atom": 24, "magnetic_order": "ferromagnetic"}, "run_times": {"this_property": ["Our DFT code, r²SCAN single point with Bader charges (11 atoms, 588 k-points, spin-polarised): 61 s on 16 vCPUs (AMD EPYC)."]}}